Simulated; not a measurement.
{"formula": "C3H8CaNO7P", "space_group": "P2_1", "property": "band gap", "method": {"name": "HSE06, without phonons or spin–orbit coupling, but for the values that name the coupling", "program": "dft"}, "notes": ["HSE06's band edges were sought on its k-mesh, at points where the ground state's bands lie at or near their edges, and where its own levels pointed to a narrower gap. So a place that symmetry doesn't fix is usually taken from those bands, and is only rough.", "Coordinates of k are in the reciprocal axes of the conventional cell."], "values": {"band_gap_eV": 6.74, "gap_type": "indirect", "valence_top_at": "zone-boundary point k = (0.5, 0, 0)", "conduction_bottom_at": "Γ", "least_direct_gap_eV": 6.83, "least_direct_gap_at": "near k = (0.11, 0, 0.06)", "band_gap_with_spin_orbit_eV": 6.74}, "structure": {"cell": {"a": 5.49, "b": 12.517, "c": 5.684, "beta": 104.91}, "sites": [["Ca", "2a", 0.0508, -0.0031, 0.0412], ["C", "2a", 0.1359, 0.2407, 0.8341], ["C", "2a", 0.2191, 0.207, 0.6104], ["C", "2a", 0.4935, 0.7141, 0.3301], ["P", "2a", 0.367, 0.5508, 0.5766], ["O", "2a", 0.0513, 0.3326, 0.8406], ["O", "2a", 0.1659, 0.1728, 0.0028], ["O", "2a", 0.1805, 0.5026, 0.3567], ["O", "2a", 0.2754, 0.5518, 0.8062], ["O", "2a", 0.3617, 0.9298, 0.8511], ["O", "2a", 0.3738, 0.0002, 0.3904], ["O", "2a", 0.3921, 0.6784, 0.5245], ["N", "2a", 0.0943, 0.2749, 0.3998], ["H", "2a", 0.0973, 0.7713, 0.6231], ["H", "2a", 0.1309, 0.2431, 0.2411], ["H", "2a", 0.1591, 0.125, 0.5643], ["H", "2a", 0.1466, 0.3548, 0.4194], ["H", "2a", 0.3622, 0.9512, 0.6845], ["H", "2a", 0.434, 0.7972, 0.2963], ["H", "2a", 0.417, 0.6678, 0.1638], ["H", "2a", 0.5106, 0.9636, 0.9568]], "relaxed_in": "r²SCAN+rVV10", "starting_structure": "a measured one from the Crystallography Open Database"}, "ground_state": {"method": "r²SCAN+rVV10", "program": "dft", "energy_above_hull_meV_per_atom": 98, "band_gap_eV": 5.4, "magnetic_order": "none"}, "notes_on_the_results": {"notes": ["Spin–orbit coupling doesn't change the gap in r²SCAN on this structure, and so is taken not to change HSE06's."], "on_the_method": {"known_error": "In our tests on 19 crystals other than halides to which it gave over 6 eV, HSE06 missed the measured gap, mostly an edge of absorption, by 0.65 eV on average, and was usually too narrow."}}, "run_times": {"this_property": ["HSE06 single point with band energies (42 atoms, 16 k-points, bands at 5 k-points): 53 s on 16 vCPUs (AMD EPYC).", "r²SCAN single point (42 atoms, 24 k-points): 29 s on 4 vCPUs (AMD EPYC).", "r²SCAN single point (42 atoms, 96 k-points): 25 s on 16 vCPUs (AMD EPYC).", "r²SCAN single point with band energies, 3 runs (42 atoms, 24 k-points): from 12 s (bands at 10 k-points) to 37 s (bands at 87 k-points) on 16 vCPUs (AMD EPYC), summing to 69 s.", "r²SCAN+SOC single point with band energies (42 atoms, 24 k-points, with a search for the band edges over many further k-points): 4.4 min on 16 vCPUs (Intel Xeon).", "Together these used 1.9 vCPU-hours.", "Of these, the runs added for a study of the band edges with spin–orbit coupling (methods run: r²SCAN, r²SCAN+SOC) used 98 vCPU-minutes.", "A calculation may also rest on runs that weren't added for it."]}}